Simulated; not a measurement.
{"formula": "Cr3RhIr2", "space_group": "Imma", "property": "orbital make-up of the electronic states", "method": {"name": "r²SCAN, with Löwdin's projections of the states", "program": "our DFT code", "known_error": "In our tests on 61 crystals, our DFT code and VASP agreed within 0.05 eV on a centre and 1 point on a share nine times in ten, but another choice of orbitals often changes a share by 10 to 60% of itself, and typically moves a centre by 0.1 eV, or by 0.3 for an early metal's d and 0.7 for a metal's p."}, "notes": ["Our DFT code projects the states on free atoms' orbitals, made orthogonal by Löwdin's method, and our own script averages over energy, so counts and shares are approximate.", "A shell's centre is the mean energy of the middle 80% of its filled states, over all its element's atoms, and its marks are the means around their 10% and 90% points. Its count includes its share of the bonds, so a formally empty shell has one too.", "Energies are from the Fermi level, and states are counted down to −12 eV, or −17 for Cr 3d. A shell may have gaps between its marks, so its centre is a mean and needn't be a level. Weight in a distant band can pull a mark far out, and the centre too.", "Densities of states are of both spins, and are converged to about 5%, except beside narrow peaks and in dips. Those at the Fermi level are averaged over about 0.1 eV, so beside a steep edge they take in its tail.", "The rest of the states lies in shells that aren't named, such as most elements' outer s, or in no orbital, as between the atoms. Most metals' empty p shells aren't projected on, so their neighbours' counts and shares take in part of that weight.", "These states are calculated without spin–orbit coupling, which would split Ir 5d.", "The remaining notes are on the crystal's structure and ground state.", "r²SCAN puts the magnetic metals Cr, Fe and Co too low in energy beside many of their compounds, so one that has been made can seem unstable, most of all where that element is among its competing phases.", "r²SCAN can give a metal moments that are too large, or that the real one lacks, and can choose the wrong order.", "r²SCAN's large moments on Cr made several metals' volumes over 5% too large in our tests."], "structure": {"cell": {"a": 3.843, "b": 7.376, "c": 11.527}, "sites": [["Cr", "4a", 0, 0, 0], ["Cr", "8h", 0, 0, 0.3336], ["Rh", "4e", 0, 0.25, 0.833], ["Ir", "4e", 0, 0.25, 0.166], ["Ir", "4e", 0, 0.25, 0.501]], "relaxed_in": "r²SCAN", "starting_structure": "a calculated one from the Alexandria database"}, "values": {"filled_shells": {"Cr 3d": {"electrons_per_atom": 4.9, "centre_eV": -2.02, "lower_mark_eV": -4.7, "upper_mark_eV": -0.4}, "Rh 4d": {"electrons_per_atom": 8.3, "centre_eV": -2.84, "lower_mark_eV": -4.8, "upper_mark_eV": -0.8}, "Ir 5d": {"electrons_per_atom": 7.9, "centre_eV": -3.23, "lower_mark_eV": -5.3, "upper_mark_eV": -0.8}}, "states_at_the_fermi_level_per_eV_per_atom": 1.13, "mean_states_per_eV_per_atom_in_ranges_from_the_fermi_level": {"−1.5 to 0 eV": 1.4, "−0.3 to 0 eV": 1.12, "0 to 0.3 eV": 0.97, "0 to 1.5 eV": 0.6}, "shares_at_the_fermi_level_percent": {"Cr 3d": 47, "Ir 5d": 23, "Rh 4d": 10, "the rest": 20}, "states_at_the_fermi_level_per_eV_per_atom_of_its_element": {"Cr 3d": 1.07, "Rh 4d": 0.69, "Ir 5d": 0.78}}, "ground_state": {"method": "r²SCAN", "program": "our DFT code", "energy_above_hull_meV_per_atom": 13, "magnetic_order": "antiferromagnetic"}, "notes_on_the_results": {"notes": ["Within 1.5 eV of the Fermi level the density of states, per eV and atom and averaged over about 0.1 eV, is highest (2.09) at −0.70 eV. Within 1.5 eV of the Fermi level it is lowest (0.39) at +0.75 eV."]}, "run_times": {"this_property": ["Our DFT code, r²SCAN single point with density of states (24 atoms, 135 k-points, 918-point k-mesh for the density of states, spin-polarised): 2.5 min on 16 vCPUs (Intel Xeon)."]}}